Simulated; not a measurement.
{"formula": "KYS2", "space_group": "R-3m", "property": "large polarons", "method": {"name": "r²SCAN+rVV10, by Fröhlich's model and Feynman's solution of it, from the band masses, the Born charges and the vibrations at Γ, with the response to a field in r²SCAN", "program": "dft", "known_error": "In our tests on six simple semiconductors and halides, the electrons' coupling lay within 20% of the value that follows from measurements in five (listed by Devreese, arXiv:cond-mat/0004497) and was half of it in CuCl (whose measured phonon we took from memory), and holes, edges of d or f bands and compounds of Pb, Bi or Po weren't tested."}, "notes": ["Masses are in electron masses, at the polar phonons' energy from each band edge, and α is the Fröhlich coupling. The model leaves out short-range forces, which can trap a carrier whatever its α.", "Here k is in the reciprocal vectors of the cell that is given.", "The remaining notes are on the crystal's structure and ground state.", "The gap in r²SCAN+rVV10 is typically 20 to 30% too narrow, by our tests."], "values": {"electron_frohlich_coupling": 1.91, "electron_polaron_binding_meV": 75, "electron_polaron_mass_m_e": 0.85, "hole_frohlich_coupling": 2.22, "hole_polaron_binding_meV": 88, "hole_polaron_mass_m_e": 1.4, "mean_longitudinal_polar_phonon_meV": 38}, "structure": {"cell": {"a": 4.025, "c": 21.805}, "sites": [["K", "3a", 0, 0, 0], ["Y", "3b", 0, 0, 0.5], ["S", "6c", 0, 0, 0.2348]], "relaxed_in": "r²SCAN+rVV10", "starting_structure": "a measured one from the Crystallography Open Database"}, "ground_state": {"method": "r²SCAN+rVV10", "program": "dft", "energy_above_hull_meV_per_atom": 0, "magnetic_order": "none"}, "notes_on_the_results": {"notes": ["ε∞ is 4.46 and ε₀ is 10.6, and 1/ε∞ − 1/ε₀, as a mean over directions, is 0.128. The longitudinal polar modes that screen most lie between 32 and 40 meV.", "Electrons, at the zone-boundary point k = (0, 0.5, 1): the conductivity mass is 0.56, and α uses ⟨√m⟩² = 0.62. Summed over the polar modes, α is 1.91, and with a mean phonon of 38 meV the length √(ħ/2mω) is 12.6 Å. The polaron is bound by 75.3 meV, and its mass is 0.85. With the band's anisotropy, the coupling is taken to add to the polaron's mass as α = 2.17 would in a round band. By direction and band, the masses run from about 0.35 to 1.8 or more, so one mass stands for them only roughly.", "Holes, at Γ: the conductivity mass is 0.81, and α uses ⟨√m⟩² = 0.84, over 2 bands. Summed over the polar modes, α is 2.22, and with a mean phonon of 38 meV the length √(ħ/2mω) is 10.9 Å. The polaron is bound by 87.5 meV, and its mass is 1.4. With the band's anisotropy, the coupling is taken to add to the polaron's mass as α = 2.56 would in a round band. The bands' mixing, which is left out, would make the polaron heavier. By direction and band, the masses run from about 0.28 to 2.5 or more, so one mass stands for them only roughly."]}, "run_times": {"this_property": ["r²SCAN+rVV10 finite-difference Γ-point phonons with their ground state (4 atoms, 108 k-points): 15 s on 4 vCPUs (AMD EPYC).", "r²SCAN DFPT permittivity and Born charges with their ground state (4 atoms, 108 k-points, further k-points of its own for the field's response): 25 s on 4 vCPUs (AMD EPYC).", "r²SCAN+rVV10 single point with band energies, 2 runs (4 atoms, 108 k-points): 7 s (bands at 98 k-points) and 7 s (bands at 56 k-points) on 4 vCPUs (AMD EPYC).", "Together these used 3.6 vCPU-minutes."]}}